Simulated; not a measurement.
{"formula": "La2ScAu3Al4", "space_group": "P-4m2", "property": "Mössbauer parameters", "of": {"nucleus": "197Au"}, "method": {"name": "r²SCAN", "program": "dft", "known_error": "Those of linear gold(I) were 11 to 38% too small, and those of square-planar gold(III) up to 1.9 mm/s off, most of all where the measured one is near zero."}, "notes": ["Spin–orbit coupling is left out, which can move the gradients at and beside Au. In our tests it moved some heavy elements' by next to nothing, and Bi's in Bi₂Se₃ by over half.", "The line was fitted to shifts from −1.47 to +2.45 mm/s, so one outside that range may be further off."], "caution": "Some of these results are doubtful; see the notes after them.", "structure": {"cell": {"a": 4.357, "c": 11.41}, "sites": [["La", "2g", 0, 0.5, 0.2597], ["Sc", "1a", 0, 0, 0], ["Au", "1b", 0.5, 0.5, 0], ["Au", "2g", 0, 0.5, 0.624], ["Al", "1c", 0.5, 0.5, 0.5], ["Al", "1d", 0, 0, 0.5], ["Al", "2g", 0, 0.5, 0.8472]], "relaxed_in": "r²SCAN", "starting_structure": "a calculated one from the Alexandria database"}, "values": {"sites": {"Au1": {"isomer_shift_mm_per_s": null, "quadrupole_splitting_mm_per_s": -0.03}, "Au2": {"isomer_shift_mm_per_s": null, "quadrupole_splitting_mm_per_s": 0.24, "Vzz_1e21_V_per_m2": 2.25, "asymmetry": 0.04, "Vzz_axis": "along c (towards a neighbouring Al)"}}}, "ground_state": {"method": "r²SCAN", "program": "dft", "energy_above_hull_meV_per_atom": 67, "magnetic_order": "none"}, "notes_on_the_results": {"notes": ["The parameters are for atoms at rest. Velocities are for the γ ray of 77.3 keV. The splitting has the sign of eQVzz, for the ground level's tabulated quadrupole moment Q of +547 mb (Stone, IAEA, INDC(NDS)-0833, 2021). A site's number counts its element's sites in the structure's order.", "At Au1 the isomer shift comes out as +3.68 mm/s.", "At Au1, a coarser mesh of k-points changes the quadrupole splitting by 0.02 mm/s.", "So its gradient, in 10²¹ V/m², isn't given as a value: Vzz = −0.24 along c and η = 0.", "At Au2 the isomer shift comes out as +5.46 mm/s.", "By Löwdin's projections in the DFT code, Au1's d orbitals hold 9.55 electrons, and dxy + dx²−y² − (dxz + dyz)/2 − dz² is 0.00, with z along the axis of Vzz; Au2's d orbitals hold 9.52 electrons, and dxy + dx²−y² − (dxz + dyz)/2 − dz² is 0.00, with z along the axis of Vzz. These counts move charge from anions to cations, so they compare only between sites with like neighbours, and to about 0.03 electron. A positive imbalance makes Vzz more positive, but uneven p orbitals, which aren't counted, often outweigh it.", "The isomer shift is against a source in Pt, from the density at the nucleus by a straight line that is fitted to the measured shifts of 12 sites. It misses those by nearly a fifth of their range, so the shift isn't given as a value."]}, "run_times": {"this_property": ["r²SCAN single point with electric field gradients (10 atoms, 1,690 k-points): 65 s on 4 vCPUs (Intel Xeon).", "r²SCAN single point with electric field gradients on a coarser k-mesh as a check (10 atoms, 864 k-points): 84 s on 4 vCPUs (Intel Xeon).", "r²SCAN single point (10 atoms, 384 k-points): 25 s on 4 vCPUs (AMD EPYC).", "Together these used 12 vCPU-minutes."]}}